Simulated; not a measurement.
{"formula": "HfSi2O6", "space_group": "C2/c", "property": "Raman spectrum", "method": {"name": "harmonic modes at Γ, from force constants, Born charges and Raman tensors by perturbation theory in r²SCAN, with Placzek's formula for a powder's areas at 532 nm and 300 K, off resonance", "program": "The DFT code, with our own scripts for the modes, their symmetries and their areas", "known_error": "In our tests on 40 insulators, half of 110 measured Raman lines were met within 1.4%, and nine in ten within 7%; the line of largest area was the one that is measured strongest in 8 of 10 crystals (whose spectra we took from memory), and no efficiency was set against a measured one."}, "notes": ["Strongest means of largest area. Widths aren't calculated, and a narrow line may stand taller.", "Only a few kinds of bond are examined in naming a mode's motion, so it may also stretch others.", "The values leave out spin–orbit coupling.", "The remaining notes are on the crystal's structure and ground state.", "The gap in r²SCAN is typically 20 to 30% too narrow, by our tests."], "caution": "Some of these results are doubtful; see the notes after them.", "structure": {"cell": {"a": 9.849, "b": 9.137, "c": 5.371, "beta": 109.33}, "sites": [["Hf", "4e", 0, 0.115, 0.25], ["Si", "8f", 0.2007, 0.4198, 0.2427], ["O", "8f", 0.1218, 0.0649, 0.6413], ["O", "8f", 0.1443, 0.2534, 0.212], ["O", "8f", 0.1441, 0.4996, 0.9589]], "relaxed_in": "r²SCAN", "starting_structure": "a calculated one from the Alexandria database"}, "values": {"lines_allowed_by_symmetry": 27, "strongest_line_cm-1": 167, "strongest_line_percent_of_area": 15, "strongest_line_efficiency_1e-9_per_cm_per_sr": 24, "total_efficiency_1e-9_per_cm_per_sr": 150, "lines": [{"frequency_cm-1": 95, "symmetry": "Bg", "area_percent_of_strongest": 18, "kinetic_energy_and_motion": "Hf 47%, O 29%, Si 24%"}, {"frequency_cm-1": 119, "symmetry": "Bg", "area_percent_of_strongest": 19, "kinetic_energy_and_motion": "O 45%, Hf 44%"}, {"frequency_cm-1": 120, "symmetry": "Ag", "area_percent_of_strongest": 13, "kinetic_energy_and_motion": "O 78%, Si 22%"}, {"frequency_cm-1": 138, "symmetry": "Ag", "area_percent_of_strongest": 29, "kinetic_energy_and_motion": "Hf 81%"}, {"frequency_cm-1": 167, "symmetry": "Ag", "area_percent_of_strongest": 100, "kinetic_energy_and_motion": "O 72%, Si 24%"}, {"frequency_cm-1": 167, "symmetry": "Bg", "area_percent_of_strongest": 15, "kinetic_energy_and_motion": "Hf 87%"}, {"frequency_cm-1": 208, "symmetry": "Ag", "area_percent_of_strongest": 23, "kinetic_energy_and_motion": "O 66%, Si 29%"}, {"frequency_cm-1": 266, "symmetry": "Bg", "area_percent_of_strongest": 7, "kinetic_energy_and_motion": "O 92%"}, {"frequency_cm-1": 291, "symmetry": "Bg", "area_percent_of_strongest": 5, "kinetic_energy_and_motion": "O 85%"}, {"frequency_cm-1": 335, "symmetry": "Ag", "area_percent_of_strongest": 61, "kinetic_energy_and_motion": "O 91%"}, {"frequency_cm-1": 339, "symmetry": "Bg", "area_percent_of_strongest": 19, "kinetic_energy_and_motion": "O 86%"}, {"frequency_cm-1": 348, "symmetry": "Bg", "area_percent_of_strongest": 10, "kinetic_energy_and_motion": "O 96%"}, {"frequency_cm-1": 368, "symmetry": "Ag", "area_percent_of_strongest": 47, "kinetic_energy_and_motion": "O 86%"}, {"frequency_cm-1": 392, "symmetry": "Ag", "area_percent_of_strongest": 13, "kinetic_energy_and_motion": "O 79%, Si 21%"}, {"frequency_cm-1": 449, "symmetry": "Bg", "area_percent_of_strongest": 2, "kinetic_energy_and_motion": "O 51%, Si 43%"}, {"frequency_cm-1": 497, "symmetry": "Ag", "area_percent_of_strongest": 100, "kinetic_energy_and_motion": "O 83%, Si 17%"}, {"frequency_cm-1": 535, "symmetry": "Bg", "area_percent_of_strongest": 12, "kinetic_energy_and_motion": "O 88%"}, {"frequency_cm-1": 579, "symmetry": "Ag", "area_percent_of_strongest": 26, "kinetic_energy_and_motion": "O 61%, Si 35%"}, {"frequency_cm-1": 583, "symmetry": "Bg", "area_percent_of_strongest": 6, "kinetic_energy_and_motion": "O 69%, Si 27%"}, {"frequency_cm-1": 692, "symmetry": "Ag", "area_percent_of_strongest": 18, "kinetic_energy_and_motion": "O 59%, Si 41%"}, {"frequency_cm-1": 806, "symmetry": "Bg", "area_percent_of_strongest": 16, "kinetic_energy_and_motion": "Si 76%, O 24%; stretches Si–O"}, {"frequency_cm-1": 841, "symmetry": "Bg", "area_percent_of_strongest": 16, "kinetic_energy_and_motion": "O 67%, Si 33%; stretches Si–O"}, {"frequency_cm-1": 899, "symmetry": "Ag", "area_percent_of_strongest": 23, "kinetic_energy_and_motion": "O 64%, Si 36%; stretches Si–O"}, {"frequency_cm-1": 963, "symmetry": "Bg", "area_percent_of_strongest": 37, "kinetic_energy_and_motion": "O 72%, Si 28%; stretches Si–O"}, {"frequency_cm-1": 1048, "symmetry": "Ag", "area_percent_of_strongest": 4, "kinetic_energy_and_motion": "O 77%, Si 23%; stretches Si–O"}, {"frequency_cm-1": 1067, "symmetry": "Ag", "area_percent_of_strongest": 3, "kinetic_energy_and_motion": "O 74%, Si 26%; stretches Si–O"}, {"frequency_cm-1": 1114, "symmetry": "Bg", "area_percent_of_strongest": 14, "kinetic_energy_and_motion": "O 88%; stretches Si–O"}], "optical_modes_by_where_symmetry_allows_them": {"Raman": "13Ag + 14Bg", "infrared": "12Au + 12Bu"}, "mean_electronic_permittivity": 2.93}, "ground_state": {"method": "r²SCAN", "program": "dft", "energy_above_hull_meV_per_atom": 50, "magnetic_order": "none"}, "notes_on_the_results": {"notes": ["The line at 497 cm⁻¹ is 100% as strong as the strongest, so a small error could make them change places.", "For the three strongest lines, the sites with at least 15% of the kinetic energy are: O2 (46%), Si (24%) and O3 (19%) in the Ag line at 167 cm⁻¹; O1 (52%), O2 (22%) and Si (17%) in the Ag line at 497 cm⁻¹; O2 (68%) and O1 (15%) in the Ag line at 335 cm⁻¹. An element's sites are numbered in the structure's order.", "A separate calculation of its harmonic spectrum, by frozen waves, found no imaginary mode at its own wavevectors."]}, "run_times": {"this_property": ["r²SCAN DFPT Γ-point phonons, permittivity and Born charges with their ground state (18 atoms, 45 k-points, further k-points of its own for the field's response): 44 s on 16 vCPUs (AMD EPYC).", "r²SCAN DFPT Raman tensors and χ⁽²⁾ with their ground state (18 atoms, 3×3×3 k-mesh, 36-point k-mesh for the density and further k-points of its own for the field's response): 55 s on 16 vCPUs (AMD EPYC).", "Together these used 26 vCPU-minutes."]}}